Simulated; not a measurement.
{"step": "Ga–H + H in a bond of the channel → bare Ga + H₂, in a cell of charge −1", "site": "a dangling bond on Ga, backed by three As", "place": "1.2 Å into the In₀.₅Ga₀.₅As from interface 1, the upper (110) face of In₀.₅Ga₀.₅As under Al₂O₃", "stack": "Al₂O₃ on In₀.₅Ga₀.₅As(110)", "series": ["H that takes the H off one passivated site (at H110, a dangling bond on Ga, backed by three As) in a stack of Al₂O₃ on In₀.₅Ga₀.₅As(110), by that H", "the step X–H + H in a bond of the channel → bare X + H₂, in a cell of charge −1 (X is the site's own atom), at the dangling bonds in a stack of Al₂O₃ on In₀.₅Ga₀.₅As(110)"], "model": "The clean cell has 262 atoms and is 11.8 × 12.5 Å in the plane. It repeats 18 Å of In₀.₅Ga₀.₅As and 12 Å of amorphous Al₂O₃, with no vacuum. The cell is a periodic stack of 18 Å of In₀.₅Ga₀.₅As(110), at its own r²SCAN lattice in the plane, and 12 Å of amorphous Al₂O₃, of about 3.2 g/cm³. The alloy is ordered, with In and Ga in alternate (110) planes, and Ga in the outer ones. The channel's two faces have 8 Ga–O, 4 As–Al, 2 Ga–H and 2 As–H bonds. The film has just enough oxygen to close every shell. The learned potentials NEP89 and PET-MAD melted the film and cooled it over about 110 ps, with restraints that kept the faces' chosen bonds, the layers and a small dipole, and kept it from crystallising. It was chosen from several such quenches for a clean gap and a weak field in the channel, in r²SCAN. r²SCAN made and undid 12 defects in it, to let it settle, and relaxed its atoms and its period. A real interface has many local structures, and this is only one model. Its faces' As was allowed to bond to the film's metal but not to O, which sets a large dipole. Six As and two Ga atoms there are threefold. In HSE06 the film's bands, and probably its defects' levels with them, lie 1.5 eV lower against the channel than on a cation-terminated (001) face, and the barrier for electrons is 1.2 eV in place of 2.8. Measured barriers are nearer the latter.", "method": "Plane-wave PAW DFT in our DFT code, with waves that fade out about a cutoff of 510 eV and end at 561, the one k-point (¼, ¼, ¼) and 0.01 eV of Gaussian smearing. A model of springs sketched routes for this step, with its possible partners and the sides from which they meet. A learned potential followed those, and proposed 4 routes. The meta-GGA r²SCAN took a single point at each one's top, and relaxed the ends of the lowest 2, with all atoms free in a fixed lattice. It ran a climbing-image nudged elastic band of five inner images on 1 of them. That path dipped under an end, so it was run again from the dip. The screened hybrid HSE06 then relaxed that route's ends and band again. The values in the double range-separated hybrid HISS are single points on HSE06's structures. A charge's periodic images are removed by this study's own solution of Komsa and Pasquarello's model for layered dielectrics. A band edge is the bulk's in the same functional, lined up by the potential in its layer. Every functional's start, top and end were solved with a search for lower electronic states. This is one step at one site of one model, and another mechanism can be lower. The energies have no vibrations, tunnelling or temperature.", "known_errors": "Against 10 measured activation energies of H₂'s reaction with dangling bonds and of the H's loss, with zero-point terms, HSE06 was 0.35 eV off on average (16% of their size). That missed our marks, but beat predicting no change between like cases. The others' mean misses were: HISS 0.36 eV (17%), r²SCAN 0.39 eV (18%). At the Si and Ge of a channel, its barriers counted from H₂ in the gas were on average 0.33 eV too low (21%), and its energies to free an H atom 0.48 eV too high (18%). Some of the measured barriers count from H₂ dissolved in the oxide, which could move that first error by 0.1 eV (6%) either way. Those are all in Si, SiGe, SiC or SiO₂, and no other material's, passivant's or step's energy was checked. This stack's HSE06 barrier for holes from In₀.₅Ga₀.₅As into amorphous Al₂O₃, as a mean over its interfaces, is 1.04 eV (39%) over one laboratory's measurement. This stack's HSE06 barrier for electrons from the valence edge of In₀.₅Ga₀.₅As into amorphous Al₂O₃, as a mean over its interfaces, is 1.63 eV (48%) under the median of 2 laboratories' measurements. In 162 cases drawn at random, a wider search from another seed found a top over 0.1 eV lower in r²SCAN for 11, by up to 1.05 eV (65% of its barrier). In 124 cases, VASP's r²SCAN barrier on the same structures differed by 0.01 eV on average (0.9%). A site alone was relaxed once from the clean stack's structure, with no search for lower forms. ", "notes": ["In HSE06 Ga100 doesn't end bare, but bonded to Al204 too.", "In HSE06 and r²SCAN H264 starts on In94 alone, and not midway in a bond."], "conventions": "The reaction energy is the end's less the start's. Each is this route's own local minimum, with the reactants or the products side by side, and their lowest form can lie well under it. Atoms keep their numbers in the clean stack, but for added ones and the site's own H, which follow those, and z runs across the layers. Each near atom is given in one periodic image, so a bond may cross the cell's edge. An IAO charge is an atom's charge in our DFT code's intrinsic atomic orbitals. This thin cell's gap is wider than the bulk's, so it can hold a carrier on atoms that it would leave in a thick layer.", "bonds_in_HSE06": {"broken": ["In94–H264", "Ga100–H263", "Al204–H263"], "formed": ["As79–In94", "Ga100–Al204", "H263–H264"]}, "barrier_eV": {"HSE06": 0.91, "HISS": 1.05, "r²SCAN": 0.83}, "reverse_barrier_eV": {"HSE06": 1.02, "HISS": 1.07, "r²SCAN": 0.89}, "reaction_energy_eV": {"HSE06": -0.11, "HISS": -0.02, "r²SCAN": -0.07}, "eV over the neutral dangling bond alone, H₂ in the gas and an electron at the conduction edge of In₀.₅Ga₀.₅As": {"start": {"HSE06": 0.66, "HISS": 0.44, "r²SCAN": 0.7}, "top": {"HSE06": 1.57, "HISS": 1.49, "r²SCAN": 1.53}, "end": {"HSE06": 0.56, "HISS": 0.42, "r²SCAN": 0.63}}, "agreement_of_the_functionals": {"spread_of_the_barrier": "0.22 eV, or 24% of HSE06's barrier", "all_give_the_reaction_energy_one_sign": true}, "paths": {"HSE06": {"distance_along_it_angstrom": [0.0, 0.75, 1.6, 2.49, 3.18, 3.9, 4.59], "uncorrected_energy_eV": [0.0, 0.07, 0.32, 0.91, 0.31, -0.08, -0.12], "lengths_angstrom": {"As79–In94": [3.46, 3.37, 3.21, 3.09, 2.78, 2.69, 2.68], "As89–H264": [3.2, 3.19, 3.18, 3.01, 3.11, 3.34, 3.45], "In94–H264": [1.81, 1.8, 1.79, 1.99, 2.49, 2.82, 2.88], "Ga100–Al204": [3.4, 3.51, 3.73, 3.52, 3.13, 2.84, 2.78], "Ga100–H263": [1.7, 1.67, 1.59, 1.74, 2.08, 2.4, 2.56], "Al204–H263": [1.86, 2.07, 2.78, 3.42, 3.54, 3.66, 3.9], "H263–H264": [2.72, 2.7, 2.13, 1.09, 0.78, 0.75, 0.75]}}, "r²SCAN": {"distance_along_it_angstrom": [0.0, 0.78, 1.61, 2.53, 3.3, 3.97, 4.65], "uncorrected_energy_eV": [0.0, 0.07, 0.3, 0.83, 0.27, -0.04, -0.08], "lengths_angstrom": {"As79–In94": [3.47, 3.37, 3.2, 3.09, 2.77, 2.69, 2.68], "As89–H264": [3.22, 3.19, 3.15, 3.01, 3.14, 3.34, 3.45], "In94–H264": [1.81, 1.81, 1.79, 1.98, 2.52, 2.83, 2.88], "Ga100–Al204": [3.4, 3.51, 3.74, 3.55, 3.14, 2.85, 2.8], "Ga100–H263": [1.69, 1.66, 1.58, 1.73, 2.09, 2.39, 2.55], "Al204–H263": [1.87, 2.06, 2.74, 3.42, 3.56, 3.66, 3.89], "H263–H264": [2.71, 2.69, 2.17, 1.1, 0.78, 0.75, 0.75]}}}, "hydrogen's_vibrations_in_r²SCAN": {"moving_atoms_with_all_others_held": ["H263", "H264"], "harmonic_modes_per_cm": {"start": [494, 628, 663, 838, 1458, 1574], "top": ["773i", 433, 839, 863, 954, 1355], "end": [238, 311, 442, 489, 585, 4196]}, "zero_point_energy_to_add_eV": {"barrier": {"H": -0.075, "D": -0.053}, "reverse_barrier": {"H": -0.113, "D": -0.08}, "reaction_energy": {"H": 0.037, "D": 0.026}}}, "rates": {"about": "Estimates as (kT/h) exp(−barrier/kT), with any zero-point term above, and with no entropy or tunnelling. They are for atoms that already lie as at that end, so the supply of a reactant isn't in them. A barrier under 0.15 eV has none, nor has a path with no top between its ends, or an end that is held or that lies over a dip. The isotope ratio is from the harmonic partition functions of the modes above. An error of 0.1 eV is a factor of 18 at 125 °C, and of 6 at 400 °C.", "forward at 125 °C": {"log10_per_second": {"HSE06": 2.3, "HISS": 0.6, "r²SCAN": 3.4}, "spread_in_decades": 2.8, "rate_over_that_with_D_for_every_moving_H": 2.1}, "forward at 400 °C": {"log10_per_second": {"HSE06": 6.9, "HISS": 5.8, "r²SCAN": 7.5}, "spread_in_decades": 1.7, "rate_over_that_with_D_for_every_moving_H": 1.7}, "reverse at 125 °C": {"log10_per_second": {"HSE06": 1.4, "HISS": 0.8, "r²SCAN": 3.1}, "spread_in_decades": 2.3, "rate_over_that_with_D_for_every_moving_H": 4.2}, "reverse at 400 °C": {"log10_per_second": {"HSE06": 6.4, "HISS": 6.0, "r²SCAN": 7.3}, "spread_in_decades": 1.3, "rate_over_that_with_D_for_every_moving_H": 2.7}}, "electrons_in_HSE06": {"gap of In₀.₅Ga₀.₅As, eV": 0.52, "start": {"iao_charges": {"H263": -0.2, "H264": -0.21, "Ga100": 0.17, "As89": -0.18, "In94": 0.26}}, "top": {"iao_charges": {"H263": -0.02, "H264": -0.13, "Ga100": -0.09, "As89": -0.19, "In94": 0.22}, "localised orbitals over the valence edge of In₀.₅Ga₀.₅As": [{"eV": 0.53, "spin": "both", "filling": 1.0, "largest_shares": {"H264": 0.16, "Ga100": 0.12, "H263": 0.11, "As89": 0.07}}]}, "end": {"iao_charges": {"H263": -0.01, "H264": 0.03, "Ga100": -0.14, "As89": -0.16, "In94": 0.25}, "localised orbitals over the valence edge of In₀.₅Ga₀.₅As": [{"eV": 0.22, "spin": "both", "filling": 1.0, "largest_shares": {"Ga100": 0.23, "As102": 0.18, "Al204": 0.09, "As92": 0.05}}]}}, "ends_in_HSE06": {"start": [{"atom": "H263", "bonds_angstrom": {"Ga100": 1.705, "Al204": 1.861}, "bond_angles_degrees": [144.7]}, {"atom": "H264", "bonds_angstrom": {"In94": 1.81}}, {"atom": "Ga100", "bonds_angstrom": {"H263": 1.705, "As102": 2.449, "As89": 2.454, "As99": 2.551}, "bond_angles_degrees": [89.3, 104.2, 109.3, 109.6, 110.2, 132.3]}, {"atom": "As89", "bonds_angstrom": {"Ga100": 2.454, "Ga78": 2.481, "In96": 2.6, "In94": 2.706}, "bond_angles_degrees": [94.8, 102.4, 107.9, 109.3, 109.6, 129.6]}, {"atom": "In94", "bonds_angstrom": {"H264": 1.81, "As105": 2.652, "As87": 2.689, "As89": 2.706}, "bond_angles_degrees": [88.1, 95.1, 100.2, 104.7, 124.0, 132.8]}], "end": [{"atom": "H263", "bonds_angstrom": {"H264": 0.753}}, {"atom": "H264", "bonds_angstrom": {"H263": 0.753}}, {"atom": "Ga100", "bonds_angstrom": {"As102": 2.519, "As89": 2.594, "As99": 2.689, "Al204": 2.782}, "bond_angles_degrees": [83.4, 91.0, 102.7, 121.5, 121.6, 137.8]}, {"atom": "As89", "bonds_angstrom": {"Ga78": 2.479, "In96": 2.592, "Ga100": 2.594, "In94": 2.701}, "bond_angles_degrees": [102.4, 103.7, 106.6, 112.7, 113.3, 116.6]}, {"atom": "In94", "bonds_angstrom": {"As105": 2.669, "As79": 2.679, "As87": 2.688, "As89": 2.701}, "bond_angles_degrees": [100.2, 105.3, 106.2, 110.1, 114.6, 119.2]}]}, "near_atoms_in_HSE06_angstrom": {"start": {"H264": [-0.19, 0.16, 0.23], "H263": [-1.47, -2.2, 0.68], "In94": [0.78, 0.57, -1.24], "Ga100": [-2.19, -1.77, -0.8], "O217": [1.43, -0.01, 2.55], "Al210": [0.03, -0.97, 2.76], "As89": [-0.46, -1.47, -2.52], "O109": [-1.54, 2.33, 1.36], "As105": [3.09, 0.75, 0.04], "O244": [-1.64, -0.34, 2.69], "O203": [0.37, -2.54, 2.02], "As99": [-3.25, 0.54, -0.58], "Al153": [-2.77, 0.96, 1.76], "Ga98": [-2.16, 2.78, -0.52], "As87": [-0.51, 2.67, -2.33], "Al125": [1.45, 1.56, 3.22], "Al204": [-1.04, -3.63, 1.8], "In96": [1.08, -3.56, -2.49], "Al172": [-2.94, -1.52, 3.01], "O231": [-4.06, -0.48, 2.23], "As102": [-3.89, -3.5, -0.46], "O124": [-2.59, -3.25, 2.78], "As79": [2.47, 0.67, -4.26], "Ga78": [-1.79, -1.44, -4.62], "O111": [-1.37, -4.98, 0.7], "Ga101": [-2.38, -5.32, -0.89]}, "top, those over 0.1 Å from the start": {"H264": [0.0, 0.0, 0.0], "H263": [-0.68, -0.81, 0.25], "In94": [0.95, 0.67, -1.61], "Ga100": [-1.96, -1.58, -0.66], "As89": [-0.46, -1.38, -2.63], "O203": [0.28, -2.59, 2.0], "As99": [-3.26, 0.64, -0.62], "As87": [-0.5, 2.77, -2.37], "Al204": [-1.04, -3.76, 1.95], "As102": [-3.7, -3.34, -0.37]}, "end, those over 0.1 Å from the start": {"H264": [0.33, 0.27, 0.48], "H263": [-0.35, -0.01, 0.32], "In94": [1.25, 0.64, -2.22], "Ga100": [-1.94, -1.91, -0.33], "As89": [-0.47, -1.43, -2.41], "As105": [2.92, 0.76, -0.15], "As99": [-3.15, 0.48, -0.57], "As79": [2.62, 0.68, -4.52]}}, "run_times": ["r²SCAN relaxation in our DFT code (262 atoms): 150 s on 16 vCPUs (AMD EPYC).", "r²SCAN single point with a search for lower states in our DFT code, 2 runs (261 to 262 atoms): 126 to 332 s each on 32 vCPUs (AMD EPYC, Intel Xeon).", "sketches of the reaction's routes from a model of springs: 6 s on 2 vCPUs (AMD EPYC).", "searches for saddles and their ends with a learned potential, and not DFT (263 atoms): 188 s on one shared H100.", "r²SCAN single point in our DFT code, 4 runs (263 atoms): 139 to 444 s each on 16 vCPUs (Intel Xeon, Intel Xeon 6975P-C).", "r²SCAN relaxation of a reaction's end in our DFT code, 6 runs (263 atoms): 77 to 891 s each on 16 vCPUs (AMD EPYC, Intel Xeon, Intel Xeon 6975P-C).", "r²SCAN elastic band in our DFT code (263 atoms): 751 s on 32 vCPUs (AMD EPYC).", "r²SCAN elastic band in our DFT code (263 atoms): 51 s on one H100.", "r²SCAN single point with a search for lower states in our DFT code, 3 runs (263 atoms): 16 to 17 s each on one H100.", "r²SCAN relaxation of a reaction's end in our DFT code (261 atoms): 275 s on 32 vCPUs (AMD EPYC).", "HSE06 relaxation in our DFT code (262 atoms): 30 s on one H200.", "HSE06 single point with a search for lower states in our DFT code (262 atoms): 59 s on one H200.", "HSE06 relaxation of a reaction's end in our DFT code, 3 runs (261 to 263 atoms): 19 to 37 s each on one H100.", "HSE06 elastic band in our DFT code (263 atoms): 136 s on one H100.", "HSE06 single point with a search for lower states in our DFT code, 4 runs (261 to 263 atoms): 55 to 56 s each on one H100.", "HISS single point with a search for lower states in our DFT code, 5 runs (261 to 263 atoms): 70 to 85 s each on one H100.", "r²SCAN displacements of hydrogen in our DFT code, 3 runs (263 atoms): 888 to 1,056 s each on 16 vCPUs (AMD EPYC 9755)."]}